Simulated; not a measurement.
{"formula": "La4Pd3Ge", "space_group": "Pmm2", "property": "orbital make-up of the electronic states", "method": {"name": "r²SCAN, with Löwdin's projections of the states", "program": "our DFT code", "known_error": "In our tests on 61 crystals, our DFT code and VASP agreed within 0.05 eV on a centre and 1 point on a share nine times in ten, but another choice of orbitals often changes a share by 10 to 60% of itself, and typically moves a centre by 0.1 eV, or by 0.3 for an early metal's d and 0.7 for a metal's p."}, "notes": ["Our DFT code projects the states on free atoms' orbitals, made orthogonal by Löwdin's method, and our own script averages over energy, so counts and shares are approximate.", "A shell's centre is the mean energy of the middle 80% of its filled states, over all its element's atoms, and its marks are the means around their 10% and 90% points. Its count includes its share of the bonds, so a formally empty shell has one too.", "Energies are from the Fermi level, and states are counted down to −12 eV, or −17 for La 5d, Ge 4s and Ge 4p. A shell may have gaps between its marks, so its centre is a mean and needn't be a level. Weight in a distant band can pull a mark far out, and the centre too.", "Densities of states are of both spins, and are converged to about 5%, except beside narrow peaks and in dips. Those at the Fermi level are averaged over about 0.1 eV, so beside a steep edge they take in its tail.", "The rest of the states lies in shells that aren't named, such as most elements' outer s, or in no orbital, as between the atoms. Most metals' empty p shells aren't projected on, so their neighbours' counts and shares take in part of that weight.", "The d shell of La is wide enough to take in part of the neighbours' states, so its weight in the filled states and at the Fermi level can be too high.", "The f shell of La is empty in the free atom, so its count is mixed in from other states, and its weight in the filled states and at the Fermi level depends much on the projection."], "structure": {"cell": {"a": 4.134, "b": 4.506, "c": 11.24}, "sites": [["La", "1a", 0, 0, 0], ["La", "1b", 0, 0.5, 0.2742], ["La", "1c", 0.5, 0, 0.5031], ["La", "1d", 0.5, 0.5, 0.7699], ["Pd", "1a", 0, 0, 0.7223], ["Pd", "1b", 0, 0.5, 0.5513], ["Pd", "1c", 0.5, 0, 0.2198], ["Ge", "1d", 0.5, 0.5, 0.0568]], "relaxed_in": "r²SCAN", "starting_structure": "a calculated one from the Alexandria database"}, "values": {"filled_shells": {"La 5d": {"electrons_per_atom": 2.0, "centre_eV": -2.11, "lower_mark_eV": -4.4, "upper_mark_eV": -0.3}, "La 4f": {"electrons_per_atom": 0.2, "centre_eV": -1.92, "lower_mark_eV": -3.8, "upper_mark_eV": -0.2}, "Pd 4d": {"electrons_per_atom": 9.2, "centre_eV": -3.39, "lower_mark_eV": -4.0, "upper_mark_eV": -2.6}, "Ge 4s": {"electrons_per_atom": 1.4, "centre_eV": -8.15, "lower_mark_eV": -8.5, "upper_mark_eV": -5.8}, "Ge 4p": {"electrons_per_atom": 2.9, "centre_eV": -1.85, "lower_mark_eV": -3.7, "upper_mark_eV": -0.6}}, "states_at_the_fermi_level_per_eV_per_atom": 0.68, "mean_states_per_eV_per_atom_in_ranges_from_the_fermi_level": {"−1.5 to 0 eV": 0.61, "−0.3 to 0 eV": 0.53, "0 to 0.3 eV": 0.87, "0 to 1.5 eV": 1.13}, "shares_at_the_fermi_level_percent": {"La 5d": 64, "La 4f": 7, "Pd 4d": 5, "Ge 4p": 5, "the rest": 19}, "states_at_the_fermi_level_per_eV_per_atom_of_its_element": {"La 5d": 0.86, "La 4f": 0.092, "Pd 4d": 0.093, "Ge 4s": 0.018, "Ge 4p": 0.27}}, "ground_state": {"method": "r²SCAN", "program": "our DFT code", "energy_above_hull_meV_per_atom": 26, "magnetic_order": "none"}, "notes_on_the_results": {"notes": ["Within 1.5 eV of the Fermi level the density of states, per eV and atom and averaged over about 0.1 eV, is highest (1.51) at +0.95 eV. Within 1.5 eV of the Fermi level it is lowest (0.40) at −0.30 eV."]}, "run_times": {"this_property": ["Our DFT code, r²SCAN single point with density of states (8 atoms, 288 k-points, 1,440-point k-mesh for the density of states): 64 s on 16 vCPUs (AMD EPYC)."]}}